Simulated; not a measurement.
{"formula": "Zr2Ni2Zn3", "space_group": "C2/m", "property": "optical response and colour of a metal", "method": {"name": "r²SCAN", "program": "dft", "known_error": "In our tests on 21 metals, its reflectance near 633 nm missed the measured one by 4 percentage points in the median, but by 19 to 28 in copper, TiN and AuAl₂, and in an earlier test by 38 in VN."}, "notes": ["The spectrum is that of independent particles, without local fields or spin–orbit coupling. The free electrons' damping isn't calculated, but taken as 0.1 eV. The transitions between bands are smeared by 0.1 eV, and their lifetimes, which would smooth peaks and dips, are left out.", "A reflectance is a flat surface's at normal incidence, and the colour is that of its mirror reflection in daylight. They and ε are means over polarisations. The film is free-standing and has that mean ε, and the sunlight is AM1.5G. The sphere is far smaller than the wavelength, and a value for a range is a mean over photon energy.", "The lowest plasmon is taken as the first energy at which ε₁ rises through zero with an ε₂ under 2, or under 5 if that zero is sharp. The strongest peak of energy loss can lie far higher. Over 8 eV ε₁ often grazes zero, so the plasmon can be many eV wide, and another zero could have counted. Its energy hasn't been tested against measurement."], "caution": "The crystal's structure or ground state is in some doubt; see the notes after the results.", "structure": {"cell": {"a": 9.163, "b": 4.044, "c": 5.977, "beta": 104.18}, "sites": [["Zr", "4i", 0.3803, 0, 0.6449], ["Ni", "4i", 0.1029, 0, 0.6657], ["Zn", "2a", 0, 0, 0], ["Zn", "4i", 0.2929, 0, 0.1235]], "relaxed_in": "r²SCAN", "starting_structure": "a calculated one from the Alexandria database"}, "values": {"unscreened_plasma_energy_of_free_electrons_eV": 4.0, "least_unscreened_plasma_energy_over_polarisations_eV": 2.79, "polarisation_of_plasmon_and_onset": "in the direction in which the crystal conducts best", "lowest_plasmon_eV": 14.76, "interband_onset_eV": null, "reflectance_percent": {"450 nm": 49, "550 nm": 55, "633 nm": 58, "650 nm": 60}, "permittivity_at_633_nm": {"ε1": -5.1, "ε2": 19}, "interband_ε2": {"0.5 eV": 78, "0.75 eV": 57, "1 eV": 44, "1.25 eV": 37, "1.5 eV": 31, "2 eV": 19, "3 eV": 14, "5 eV": 8.3}, "plasmonic_quality_−ε1/ε2_at_633_nm": 0.26, "colour_CIELAB": {"L*": 79, "a*": 1, "b*": 6, "C*": 6}, "sunlight_absorbed_by_an_opaque_piece_percent": 38, "daylight_through_a_10_nm_film_percent": 26, "width_of_hyperbolic_range_eV": 0.0, "absorption_of_a_small_sphere_in_water_um2_per_um3": {"400 to 700 nm": 17, "700 to 1350 nm": 4.3}, "mean_interband_ε2_from_800_to_2500_nm": 47}, "ground_state": {"method": "r²SCAN", "program": "dft", "energy_above_hull_meV_per_atom": 60, "magnetic_order": "none"}, "notes_on_the_results": {"notes": ["The free electrons' plasma energy is 4.00 eV (4.7 along b, 4.2 at 25° from a and 2.8 at 39° from c). The plasmon is given for light polarised in the direction in which the crystal conducts best. That polarisation's ε₁ first rises through zero at 2.56 eV, but with an ε₂ of 12 that is too damped to count as a plasmon. The lowest zero that is sharp, or has little loss, is the plasmon at 14.76 eV.", "For light polarised in the direction in which the crystal conducts best, the ε₂ of the transitions between bands is already over 1 at 0.3 eV, the lowest energy that is looked at, so no onset is given. A clear window, in which it stays under 1 just above the plasmon, is looked for only where the plasmon lies under 5 eV.", "At 633 nm, depending on the polarisation, the reflectance runs from 53 to 63%, a contrast of 10 points.", "The absorption of a small sphere of it in water has no strong, clear peak between 0.5 and 5 eV, but rises to 63 μm² per μm³ by 5 eV. The sphere's plasmon needs ε₁ near −3.5 and a small ε₂.", "From 2.51 eV to 3.73 eV, ε₁ is negative for one polarisation and positive for another, and that is the widest of several such stretches. But to count as hyperbolic it has to be larger in size than ε₂ in both, and no such range is 0.05 eV wide. Within that stretch it comes nearest at 2.84 eV, where ε is −4.3 + 15i at 36° from a and 1.9 + 12i along b.", "The remaining notes are on the crystal's structure and ground state.", "The crystal lies 60 meV per atom above another structure of this formula, one built by analogy with a form of Zr₂Pd₂Zn₃, in space group C2/m too but with its atoms arranged differently."]}, "run_times": {"this_property": ["r²SCAN single point with independent-particle optics (7 atoms, 576 k-points, 103 bands, k·p interpolation between the k-points): 3.2 min on 4 vCPUs (Intel Xeon)."]}}